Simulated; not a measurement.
{"formula": "MgH2", "space_group": "Pbca", "property": "orbital make-up of the electronic states", "method": {"name": "r²SCAN, with Löwdin's projections of the states", "program": "our DFT code", "known_error": "In our tests on 61 crystals, our DFT code and VASP agreed within 0.05 eV on a centre and 1 point on a share nine times in ten, but another choice of orbitals often changes a share by 10 to 60% of itself, and typically moves a centre by 0.1 eV, or by 0.3 for an early metal's d and 0.7 for a metal's p."}, "notes": ["Our DFT code projects the states on free atoms' orbitals, made orthogonal by Löwdin's method, and our own script averages over energy, so counts and shares are approximate.", "A shell's centre is the mean energy of the middle 80% of its filled states, over all its element's atoms, and its marks are the means around their 10% and 90% points. Its count includes its share of the bonds, so a formally empty shell has one too.", "Energies are from the valence-band top, and states are counted down to −12 eV. A shell may have gaps between its marks, so its centre is a mean and needn't be a level. Weight in a distant band can pull a mark far out, and the centre too.", "The shares of the highest filled and the lowest empty state are means over any states that are degenerate with them. Those within 0.3 eV can differ, since a flatter band nearby can outweigh that state.", "The remaining notes are on the crystal's structure and ground state.", "The gap in r²SCAN is typically 20 to 30% too narrow, by our tests."], "caution": "Some of these results are doubtful; see the notes after them.", "values": {"filled_shells": {"H 1s": {"electrons_per_atom": 1.7, "centre_eV": -3.15, "lower_mark_eV": -6.1, "upper_mark_eV": -1.1}}, "shares_within_0.3_eV_of_the_valence_band_top_percent": {"H 1s": 95, "the rest": 5}, "shares_within_0.3_eV_of_the_conduction_band_bottom_percent": {"H 1s": 4, "the rest": 96}, "shares_of_the_highest_filled_state_percent": {"H 1s": 98, "the rest": 2}, "shares_of_the_lowest_empty_state_percent": {"H 1s": 3, "the rest": 97}}, "structure": {"cell": {"a": 4.743, "b": 9.294, "c": 4.87}, "sites": [["Mg", "8c", 0.2259, 0.117, 0.0305], ["H", "8c", 0.0129, 0.5255, 0.7578], ["H", "8c", 0.1605, 0.7041, 0.3782]], "relaxed_in": "r²SCAN", "starting_structure": "a calculated one from the Materials Project"}, "ground_state": {"method": "r²SCAN", "program": "our DFT code", "energy_above_hull_meV_per_atom": 47, "magnetic_order": "none"}, "notes_on_the_results": {"notes": ["The rest of the states lies in shells that aren't named, such as most elements' outer s, or in no orbital, as between the atoms. At the conduction-band bottom it is so large that the named shells are a poor description. Most metals' empty p shells aren't projected on, so their neighbours' counts and shares take in part of that weight.", "The remaining notes are on the crystal's structure and ground state.", "The crystal lies 47 meV per atom above another structure of this formula, a measured one (COD 4124639) in space group P4_2/mnm."]}, "run_times": {"this_property": ["Our DFT code, r²SCAN single point with density of states (24 atoms, 90 k-points, 864-point k-mesh for the density of states): 15 s on 16 vCPUs (AMD EPYC)."]}}